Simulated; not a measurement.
{"formula": "LiH2C5O4", "space_group": "P-1", "property": "Seebeck coefficient against doping and temperature", "of": {"carriers": "electrons"}, "method": {"name": "Boltzmann equation at a constant relaxation time, on r²SCAN's bands with spin–orbit coupling", "program": "The DFT code and BoltzTraP2 26.3.1", "known_error": "In our only tests with gaps over 1 eV in r²SCAN, on three oxides and TiCoSb, whose gaps reach 2.2 eV, it fell short of all 14 measured coefficients, typically by a third."}, "notes": ["BoltzTraP2 interpolated the bands from 86 k-points that symmetry leaves distinct, and misses further points near the edges by about 1 meV.", "Each mass is that of one parabolic band with as many electrons and the same conductivity or Seebeck coefficient.", "The values without an axis are for grains of all orientations side by side. In so low a symmetry the axes are the conductivity's principal ones, which are found anew at each doping and temperature.", "While one sign of carrier conducts, the coefficient depends on how the relaxation time changes with energy, and not on its length. The second set of values has scattering in proportion to the density of states, which in doped crystals missed measurements by more, nearly always falling short, and sometimes had the wrong sign.", "The highest power factor is sought among the dopings of 10¹⁷ to 10²¹ per cm³ that give the coefficient the carriers' own sign, and leave the Fermi level within 0.5 eV of the gap.", "Doping only moves the Fermi level in the static crystal's bands, which is crude at 10²¹ per cm³. Phonon drag and polarons are left out, and whether the crystal can be so doped or so heated isn't calculated.", "The remaining notes are on the crystal's structure and ground state.", "The gap in r²SCAN is typically 20 to 30% too narrow, by our tests."], "caution": "Some of these results are doubtful; see the notes after them.", "structure": {"cell": {"a": 5.067, "b": 7.146, "c": 7.271, "alpha": 83.01, "beta": 75.9, "gamma": 81.79}, "sites": [["Li", "2i", 0.2494, 0.0308, 0.387], ["H", "2i", 0.1775, 0.1654, 0.0439], ["H", "2i", 0.3523, 0.4382, 0.3339], ["C", "2i", 0.0985, 0.3135, 0.0262], ["C", "2i", 0.1472, 0.6208, 0.8538], ["C", "2i", 0.2501, 0.4278, 0.8815], ["C", "2i", 0.2762, 0.7684, 0.7056], ["C", "2i", 0.4934, 0.6768, 0.2317], ["O", "2i", 0.1217, 0.8976, 0.6405], ["O", "2i", 0.2997, 0.5827, 0.3378], ["O", "2i", 0.4643, 0.2412, 0.3427], ["O", "2i", 0.467, 0.8507, 0.2205]], "relaxed_in": "r²SCAN", "starting_structure": "a measured one from the Crystallography Open Database"}, "values": {"net_doping_per_cm3": [1e+18, 1e+19, 1e+20, 1e+21], "seebeck_coefficient_microvolt_per_K": {"300 K": [-724, -526, -328, -130], "600 K": [-755, -556, -357, -151], "900 K": [-763, -564, -365, -157]}, "seebeck_coefficient_with_scattering_by_density_of_states_microvolt_per_K": {"300 K": [-664, -466, -270, -88], "600 K": [-728, -529, -330, -128], "900 K": [-747, -548, -349, -143]}, "seebeck_coefficient_by_axis_microvolt_per_K": {"best conducting": {"300 K": [-721, -522, -324, -126], "600 K": [-752, -554, -354, -148], "900 K": [-761, -562, -363, -155]}, "second": {"300 K": [-731, -532, -334, -133], "600 K": [-757, -559, -359, -152], "900 K": [-764, -566, -366, -158]}, "third": {"300 K": [-719, -521, -325, -140], "600 K": [-762, -563, -364, -160], "900 K": [-769, -571, -372, -164]}}, "conductivity_over_relaxation_time_1e18_per_ohm_m_s": {"300 K": [0.0036, 0.036, 0.35, 2.9], "600 K": [0.0019, 0.019, 0.19, 1.6], "900 K": [0.0013, 0.013, 0.12, 1.1]}, "conductivity_over_relaxation_time_by_axis_1e18_per_ohm_m_s": {"best conducting": {"300 K": [0.006, 0.06, 0.59, 4.8], "600 K": [0.0031, 0.031, 0.31, 2.6], "900 K": [0.0021, 0.021, 0.2, 1.7]}, "second": {"300 K": [0.0039, 0.039, 0.39, 3.3], "600 K": [0.0022, 0.022, 0.21, 1.8], "900 K": [0.0015, 0.014, 0.14, 1.2]}, "third": {"300 K": [0.00077, 0.0077, 0.074, 0.59], "600 K": [0.00042, 0.0042, 0.042, 0.36], "900 K": [0.00029, 0.0029, 0.029, 0.25]}}, "fermi_level_above_the_conduction_band_bottom_eV": {"300 K": [-0.16, -0.1, -0.04, 0.03], "600 K": [-0.38, -0.27, -0.15, -0.02], "900 K": [-0.61, -0.43, -0.25, -0.06]}, "conductivity_mass_in_electron_masses": {"300 K": [7.9, 7.9, 8.1, 9.8], "600 K": [15, 15, 15, 18], "900 K": [22, 22, 23, 26]}, "seebeck_mass_in_electron_masses": {"300 K": [6.0, 6.0, 5.9, 5.0], "600 K": [3.8, 3.8, 3.7, 3.1], "900 K": [2.7, 2.7, 2.6, 2.2]}, "highest_power_factor_over_relaxation_time_1e10_W_per_m_K2_s": {"300 K": 5.8, "600 K": 4.1, "900 K": 2.9}, "doping_at_that_power_factor_per_cm3": {"300 K": 5e+20, "600 K": 6e+20, "900 K": 6e+20}, "seebeck_coefficient_at_that_power_factor_microvolt_per_K": {"300 K": -193, "600 K": -204, "900 K": -204}, "gap_of_these_bands_eV": 3.33}, "ground_state": {"method": "r²SCAN", "program": "dft", "energy_above_hull_meV_per_atom": 135, "magnetic_order": "none"}, "notes_on_the_results": {"notes": ["The electrons are so heavy that they may hop rather than move in bands, which the calculation assumes.", "The bands have a gap of 3.33 eV, against a gap of 3.33 eV without spin–orbit coupling.", "Within 0.3 eV of their bottom, the conduction bands have minima at the zone-boundary point k = (0.5, 0, 0) (one valley). Here k is in the reciprocal axes of the conventional cell. Valleys with a barrier of under 15 meV between them count as one."]}, "run_times": {"this_property": ["r²SCAN+SOC single point with band energies, 2 runs (24 atoms, 40 k-points): 28 s (bands at 86 k-points) and 32 s (bands at 40 k-points) on 16 vCPUs (Intel Xeon).", "BoltzTraP2, band interpolation and Boltzmann transport (24 atoms, 11 bands, 86 irreducible k-points): 4 s on 4 vCPUs (Intel Xeon).", "BoltzTraP2, band interpolation and search for valleys (24 atoms, 11 bands, 86 irreducible k-points): 2 s on 4 vCPUs (Intel Xeon).", "Together these used 16 vCPU-minutes."]}}